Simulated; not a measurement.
{"formula": "Li4MgGa", "space_group": "P6/mmm", "property": "orbital make-up of the electronic states", "method": {"name": "r²SCAN, with Löwdin's projections of the states", "program": "our DFT code", "known_error": "In our tests on 61 crystals, our DFT code and VASP agreed within 0.05 eV on a centre and 1 point on a share nine times in ten, but another choice of orbitals often changes a share by 10 to 60% of itself, and typically moves a centre by 0.1 eV, or by 0.3 for an early metal's d and 0.7 for a metal's p."}, "notes": ["Our DFT code projects the states on free atoms' orbitals, made orthogonal by Löwdin's method, and our own script averages over energy, so counts and shares are approximate.", "A shell's centre is the mean energy of the middle 80% of its filled states, over all its element's atoms, and its marks are the means around their 10% and 90% points. Its count includes its share of the bonds, so a formally empty shell has one too.", "Energies are from the Fermi level, and states are counted down to −17 eV. A shell may have gaps between its marks, so its centre is a mean and needn't be a level. Weight in a distant band can pull a mark far out, and the centre too.", "Densities of states are of both spins, and are converged to about 5%, except beside narrow peaks and in dips. Those at the Fermi level are averaged over about 0.1 eV, so beside a steep edge they take in its tail."], "caution": "Some of these results are doubtful; see the notes after them.", "values": {"filled_shells": {"Ga 4s": {"electrons_per_atom": 1.5, "centre_eV": -5.83, "lower_mark_eV": -6.7, "upper_mark_eV": -2.1}, "Ga 4p": {"electrons_per_atom": 3.5, "centre_eV": -1.4, "lower_mark_eV": -3.0, "upper_mark_eV": -0.3}}, "states_at_the_fermi_level_per_eV_per_atom": 0.35, "mean_states_per_eV_per_atom_in_ranges_from_the_fermi_level": {"−1.5 to 0 eV": 0.4, "−0.3 to 0 eV": 0.46, "0 to 0.3 eV": 0.27, "0 to 1.5 eV": 0.23}, "shares_at_the_fermi_level_percent": {"Ga 4p": 51, "Ga 4s": 2, "the rest": 47}, "states_at_the_fermi_level_per_eV_per_atom_of_its_element": {"Ga 4s": 0.038, "Ga 4p": 1.07}}, "structure": {"cell": {"a": 4.602, "c": 5.603}, "sites": [["Li", "4h", "1/3", "2/3", 0.2757], ["Mg", "1a", 0, 0, 0], ["Ga", "1b", 0, 0, 0.5]], "relaxed_in": "r²SCAN", "starting_structure": "a calculated one from the Alexandria database"}, "ground_state": {"method": "r²SCAN", "program": "our DFT code", "energy_above_hull_meV_per_atom": 2, "magnetic_order": "none"}, "notes_on_the_results": {"notes": ["Within 1.5 eV of the Fermi level the density of states, per eV and atom and averaged over about 0.1 eV, is highest (0.49) at −0.25 eV. It stays above half of that from −1.68 to +0.23 eV, which reaches beyond those 1.5 eV. Within 1.5 eV of the Fermi level it is lowest (0.19) at the upper end of that range.", "The rest of the states lies in shells that aren't named, such as most elements' outer s, or in no orbital, as between the atoms. At the Fermi level it is so large that the named shells are a poor description. Most metals' empty p shells aren't projected on, so their neighbours' counts and shares take in part of that weight."]}, "run_times": {"this_property": ["Our DFT code, r²SCAN single point with density of states (6 atoms, 567 k-points, 3,468-point k-mesh for the density of states): 20 s on 4 vCPUs (Intel Xeon)."]}}